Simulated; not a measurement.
{"formula": "ScPd2Sn2", "space_group": "Pmmn", "property": "surface energy and work function", "of": {"face": "(0 0 1)", "termination": "half a plane of Sn, with Pd at 1.59 Å beneath it as cut"}, "method": {"name": "r²SCAN on a slab", "program": "dft", "known_error": "In our r²SCAN tests, work functions were 0.2 eV too low on average and up to 0.7 (37 faces of 16 crystals), and five elements' mean surface energies within 21% of measurement; compounds' are untested."}, "notes": ["The surface stress is rough: in our test on one face of a metal, it went from 0.8 to 1.9 N/m with the mesh and the thickness.", "The cut leaves half of one plane on each side, and a face that ends in a whole plane can have very different values.", "The cut breaks 18.6 Pd–Sn (2.79 to 2.85 Å), 13.9 Sn–Sn (3.11 to 3.28 Å) and 4.6 Sc–Sn (3.09 Å) bonds per nm², for the two new faces together.", "The slab is bare and stoichiometric. A learned potential (PET-OMat) chose its cut and starting positions, from which r²SCAN relaxed it. A reconstruction may have been missed, and no other thickness was tried.", "The values leave out spin–orbit coupling."], "values": {"surface_energy_J_per_m2": 1.09, "work_function_eV": 4.49, "tensile_surface_stress_averaged_over_directions_N_per_m": 1.8, "outer_atoms_move_out_from_slab_middle_A": {"Sn": {"least": -0.12, "greatest": 0.05}}}, "structure": {"origin_choice": 2, "cell": {"a": 4.6, "b": 4.686, "c": 9.406}, "sites": [["Sc", "2a", 0.25, 0.25, 0.1736], ["Pd", "2b", 0.25, 0.75, 0.3307], ["Pd", "2b", 0.25, 0.75, 0.9914], ["Sn", "2a", 0.25, 0.25, 0.5023], ["Sn", "2a", 0.25, 0.25, 0.8334]], "relaxed_in": "r²SCAN", "starting_structure": "a calculated one from the Alexandria database", "slab": {"atoms": 40, "thickness_A": 18.8, "surface_cell": {"a": 4.69, "b": 9.2, "gamma": 90.0}}}, "ground_state": {"method": "r²SCAN", "program": "dft", "energy_above_hull_meV_per_atom": 12, "magnetic_order": "none"}, "notes_on_the_results": {"notes": ["Another cut of this face gives 1.07 J/m², as the mean of its two sides."]}, "run_times": {"this_property": ["The learned potential PET-OMat, first guess at the structure, which DFT may not use (10 atoms): 8 s on 4 vCPUs (Intel Xeon).", "The learned potential PET-OMat, screening and relaxations of candidate slabs, 4 runs (at most 112 atoms): from 29 s (1 face) to 3.6 min (13 faces) on 16 vCPUs, summing to 5.5 min.", "r²SCAN relaxation in a fixed cell, 5 runs (cell with vacuum): from 27 s (20 atoms, 64 k-points, 4 steps) to 62 s (40 atoms, 32 k-points, 6 steps) on 16 vCPUs (AMD EPYC), summing to 3.5 min.", "r²SCAN single point, 10 runs: from 14 s (10 atoms, 1,008 k-points) to 69 s (20 atoms, 567 k-points) on 16 vCPUs, summing to 6.7 min.", "Together these used 4.2 vCPU-hours.", "These runs were for 5 cuts of its faces together."]}}